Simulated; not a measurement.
{"formula": "Y2Mg3Pd2", "space_group": "C2/m", "property": "orbital make-up of the electronic states", "method": {"name": "r²SCAN, with Löwdin's projections of the states", "program": "our DFT code", "known_error": "In our tests on 61 crystals, our DFT code and VASP agreed within 0.05 eV on a centre and 1 point on a share nine times in ten, but another choice of orbitals often changes a share by 10 to 60% of itself, and typically moves a centre by 0.1 eV, or by 0.3 for an early metal's d and 0.7 for a metal's p."}, "notes": ["Our DFT code projects the states on free atoms' orbitals, made orthogonal by Löwdin's method, and our own script averages over energy, so counts and shares are approximate.", "A shell's centre is the mean energy of the middle 80% of its filled states, over all its element's atoms, and its marks are the means around their 10% and 90% points. Its count includes its share of the bonds, so a formally empty shell has one too.", "Energies are from the Fermi level, and states are counted down to −12 eV, or −17 for Y 4d. A shell may have gaps between its marks, so its centre is a mean and needn't be a level. Weight in a distant band can pull a mark far out, and the centre too.", "Densities of states are of both spins, and are converged to about 5%, except beside narrow peaks and in dips. Those at the Fermi level are averaged over about 0.1 eV, so beside a steep edge they take in its tail.", "The d shell of Y is wide enough to take in part of the neighbours' states, so its weight in the filled states and at the Fermi level can be too high."], "caution": "Some of these results are doubtful; see the notes after them.", "values": {"filled_shells": {"Y 4d": {"electrons_per_atom": 2.2, "centre_eV": -1.96, "lower_mark_eV": -4.1, "upper_mark_eV": -0.2}, "Pd 4d": {"electrons_per_atom": 9.4, "centre_eV": -3.46, "lower_mark_eV": -4.1, "upper_mark_eV": -2.5}}, "states_at_the_fermi_level_per_eV_per_atom": 0.48, "mean_states_per_eV_per_atom_in_ranges_from_the_fermi_level": {"−1.5 to 0 eV": 0.48, "−0.3 to 0 eV": 0.58, "0 to 0.3 eV": 0.5, "0 to 1.5 eV": 0.68}, "shares_at_the_fermi_level_percent": {"Y 4d": 50, "Pd 4d": 7, "the rest": 42}, "states_at_the_fermi_level_per_eV_per_atom_of_its_element": {"Y 4d": 0.84, "Pd 4d": 0.12}}, "structure": {"cell": {"a": 10.297, "b": 4.028, "c": 7.569, "beta": 96.12}, "sites": [["Y", "4i", 0.376, 0, 0.6417], ["Mg", "2a", 0, 0, 0], ["Mg", "4i", 0.3139, 0, 0.1365], ["Pd", "4i", 0.0918, 0, 0.6503]], "relaxed_in": "r²SCAN", "starting_structure": "a calculated one from the Alexandria database"}, "ground_state": {"method": "r²SCAN", "program": "our DFT code", "energy_above_hull_meV_per_atom": 45, "magnetic_order": "none"}, "notes_on_the_results": {"notes": ["Within 1.5 eV of the Fermi level the density of states, per eV and atom and averaged over about 0.1 eV, is highest (0.94) at +1.45 eV. Within 1.5 eV of the Fermi level it is lowest (0.37) at −1.30 eV.", "The rest of the states lies in shells that aren't named, such as most elements' outer s, or in no orbital, as between the atoms. At the Fermi level it is so large that the named shells are a poor description. Most metals' empty p shells aren't projected on, so their neighbours' counts and shares take in part of that weight.", "The remaining notes are on the crystal's structure and ground state.", "Another structure of this formula, one from Alexandria in space group C2/m too but with its atoms arranged differently, lies 39 meV per atom below the crystal."]}, "run_times": {"this_property": ["Our DFT code, r²SCAN single point with density of states (7 atoms, 500 k-points, 2,916-point k-mesh for the density of states): 24 s on 16 vCPUs (AMD EPYC)."]}}